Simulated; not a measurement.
{"material": "amorphous Zn₀.₆Y₀.₄O₀.₇₃N₀.₃₁ on InGaSb₂", "family": "amorphous insulators on silicon, germanium and other cubic channels", "design": {"channel": "InGaSb2", "host": "Zn", "guest": "Y", "share": 0.4, "nitrogen": 0.3}, "what": "one cell of amorphous Zn₀.₆Y₀.₄O₀.₇₃N₀.₃₁", "formula": "Y24Zn36N18O45", "method": "Quenched from the melt with the learned potential PET-MAD, which also gave the vibrations, and relaxed with its cell in r²SCAN (our DFT code). The gap with vibrations is from one snapshot, so its difference from the gap at rest is noisy. A gap is at Γ. It passes over one filled level for every 20 anions, and up to as many empty ones that are spread over fewer than ten atoms. The optical permittivity is from r²SCAN in VASP.", "check_against_measurements": {"summary": "This method failed its check, against internal photoemission from one group on 12 channels and photoemission from seven groups on silicon. Between channels, a change in the insulator's conduction edge over the channel's valence edge was 0.68 eV off (root mean square), where 0.5 was allowed and predicting no change gives 0.70. A change of insulator was 0.69 eV off for electrons, against 0.64, and 0.87 for holes, against 0.92. Without silica, both were about twice as far off as predicting no change. Against internal photoemission, the conduction edges of insulators other than silica lay 0.5 eV too low on silicon, on average, and 0.5 eV too high on germanium. Barriers for holes were 0.7 eV too high on average, and Al₂O₃'s and HfO₂'s on silicon 0.9 to 2.3 eV too high. Nine of the alloy channels weren't compared, SiGe among them. The channel's gap, which the barrier for electrons subtracts, is unchecked, as are the density, the permittivity and the bonds.", "properties": {}}, "caveats": ["By our own rule, a cell is partly crystallised if its cations' strongest Bragg peak is over half a perfect crystal's. Glassy ones have 0.15 to 0.4 of it, and some lie between.", "The hybrid's gaps of these glasses can miss those of real films by about 2 eV either way. Silica's is 9.9 eV against a measured 8.9 (Afanas'ev and Stesmans, 2000)."], "quench_ps": 15.0, "partly_crystallised": false, "density_g_cm3": 5.344, "optical_permittivity_zz": 4.831, "gap_ev": {"r2scan": 1.857, "hse06": 2.734, "dielectric_dependent_pbe0": 3.115, "dielectric_dependent_pbe0_with_vibrations": 2.926}, "cations": {"Y": {"anions_around": 6.083, "median_bond_angstrom": 2.328}, "Zn": {"anions_around": 3.528, "median_bond_angstrom": 1.99}}, "largest_force_left_ev_angstrom": 0.017, "structure_from_learned_potential": {"lattice_angstrom": [[11.904, 0.0, 0.0], [0.0, 11.904, 0.0], [0.0, 0.0, 11.904]], "sites_fractional": [["Y", 0.4443, 0.96, 0.6708], ["O", 0.3355, 0.1392, 0.6227], ["Zn", 0.0008, 0.8944, 0.3117], ["O", 0.3543, 0.0258, 0.8212], ["Zn", 0.6507, 0.1004, 0.4262], ["Y", 0.8387, 0.5085, 0.1013], ["O", 0.2441, 0.9263, 0.623], ["Zn", 0.8352, 0.0113, 0.0484], ["Zn", 0.3632, 0.4656, 0.1405], ["Zn", 0.3735, 0.2886, 0.5861], ["Zn", 0.2071, 0.9486, 0.7744], ["O", 0.0849, 0.473, 0.5595], ["O", 0.3294, 0.3698, 0.7205], ["O", 0.8388, 0.2452, 0.7251], ["Zn", 0.3436, 0.2536, 0.3373], ["Y", 0.0489, 0.7267, 0.7951], ["Zn", 0.7457, 0.504, 0.5845], ["O", 0.7856, 0.463, 0.7462], ["Y", 0.962, 0.3915, 0.6856], ["Zn", 0.8482, 0.8422, 0.8995], ["N", 0.5432, 0.0859, 0.0413], ["Zn", 0.8804, 0.0921, 0.2874], ["O", 0.6579, 0.7869, 0.2135], ["N", 0.3462, 0.099, 0.2832], ["N", 0.5872, 0.5429, 0.598], ["Zn", 0.601, 0.213, 0.6972], ["O", 0.0258, 0.5782, 0.0635], ["Zn", 0.054, 0.1845, 0.4881], ["O", 0.6459, 0.8246, 0.6618], ["N", 0.722, 0.8886, 0.9868], ["Zn", 0.5579, 0.3031, 0.4507], ["O", 0.2914, 0.5223, 0.9646], ["O", 0.4355, 0.3428, 0.0385], ["Zn", 0.8001, 0.2328, 0.5671], ["O", 0.1955, 0.2436, 0.4398], ["O", 0.115, 0.3588, 0.07], ["O", 0.4491, 0.9706, 0.4834], ["N", 0.5868, 0.0608, 0.7713], ["O", 0.271, 0.3712, 0.2377], ["Y", 0.2143, 0.4406, 0.418], ["Zn", 0.5635, 0.4601, 0.7347], ["N", 0.2565, 0.8234, 0.4195], ["N", 0.4095, 0.3604, 0.4467], ["Zn", 0.3624, 0.9165, 0.9404], ["Y", 0.8364, 0.795, 0.609], ["Y", 0.6343, 0.7384, 0.8426], ["Zn", 0.3486, 0.3873, 0.8887], ["Y", 0.2386, 0.2394, 0.0995], ["Y", 0.9351, 0.0988, 0.7694], ["Zn", 0.5895, 0.4647, 0.2525], ["O", 0.8563, 0.6846, 0.1895], ["O", 0.1414, 0.5722, 0.3068], ["Zn", 0.0884, 0.4758, 0.1884], ["N", 0.494, 0.5597, 0.1692], ["O", 0.2133, 0.6256, 0.7544], ["Y", 0.7593, 0.6827, 0.3494], ["O", 0.8951, 0.9677, 0.1875], ["O", 0.3048, 0.5607, 0.5269], ["Zn", 0.5555, 0.705, 0.5899], ["Y", 0.269, 0.0496, 0.4699], ["O", 0.1163, 0.3624, 0.7855], ["N", 0.0509, 0.7543, 0.6072], ["O", 0.9109, 0.3917, 0.9608], ["O", 0.9984, 0.8421, 0.96], ["Y", 0.2626, 0.7242, 0.5964], ["Y", 0.2045, 0.2027, 0.7539], ["O", 0.4177, 0.7674, 0.6911], ["Y", 0.1227, 0.9755, 0.018], ["Y", 0.6491, 0.2113, 0.1497], ["N", 0.8545, 0.9859, 0.6464], ["O", 0.0739, 0.0128, 0.4446], ["O", 0.8224, 0.2132, 0.2041], ["Zn", 0.0047, 0.613, 0.541], ["Zn", 0.1064, 0.8737, 0.518], ["O", 0.9937, 0.5556, 0.8002], ["Zn", 0.899, 0.0008, 0.4924], ["O", 0.1038, 0.0538, 0.8426], ["Y", 0.0046, 0.7443, 0.1149], ["Y", 0.4616, 0.1716, 0.8937], ["N", 0.5678, 0.3212, 0.8186], ["Zn", 0.4193, 0.8147, 0.4161], ["Zn", 0.6766, 0.0487, 0.912], ["Zn", 0.4571, 0.5058, 0.5138], ["O", 0.8482, 0.3861, 0.5218], ["Y", 0.5631, 0.8987, 0.0942], ["O", 0.9465, 0.3972, 0.2185], ["Y", 0.563, 0.487, 0.9979], ["Y", 0.9538, 0.2543, 0.0775], ["O", 0.8401, 0.6286, 0.5113], ["Y", 0.7606, 0.32, 0.8748], ["N", 0.8432, 0.7394, 0.7828], ["Y", 0.3511, 0.6749, 0.8663], ["O", 0.2228, 0.8258, 0.8871], ["O", 0.7442, 0.5114, 0.2834], ["N", 0.1234, 0.851, 0.2074], ["O", 0.4349, 0.8578, 0.2368], ["Zn", 0.7384, 0.7327, 0.0783], ["Zn", 0.4192, 0.0858, 0.1419], ["O", 0.5532, 0.7196, 0.4166], ["Zn", 0.7464, 0.919, 0.2931], ["O", 0.2845, 0.2316, 0.9196], ["O", 0.046, 0.1954, 0.6496], ["O", 0.8957, 0.1687, 0.4305], ["N", 0.7232, 0.6078, 0.9749], ["Zn", 0.1818, 0.7249, 0.3161], ["O", 0.0892, 0.1321, 0.0984], ["O", 0.2995, 0.9928, 0.0697], ["N", 0.8592, 0.8628, 0.3999], ["Y", 0.1002, 0.4734, 0.929], ["O", 0.4811, 0.8068, 0.9507], ["O", 0.5155, 0.5884, 0.8473], ["Y", 0.8225, 0.3518, 0.3412], ["Zn", 0.2104, 0.4781, 0.6799], ["Zn", 0.7027, 0.9907, 0.6882], ["O", 0.6284, 0.3161, 0.3024], ["Zn", 0.2739, 0.9142, 0.2355], ["Zn", 0.8326, 0.5853, 0.8442], ["Zn", 0.5099, 0.6983, 0.2504], ["Zn", 0.4864, 0.0085, 0.3276], ["N", 0.8242, 0.1371, 0.9477], ["O", 0.6962, 0.3702, 0.0577], ["N", 0.6421, 0.2021, 0.5414], ["N", 0.6419, 0.043, 0.2816]]}, "structure_after_r2scan": {"lattice_angstrom": [[12.119, -0.108, 0.333], [-0.108, 11.911, -0.361], [0.333, -0.361, 11.773]], "sites_fractional": [["Y", 0.4777, 0.9377, 0.6823], ["O", 0.3177, 0.1478, 0.6233], ["Zn", 0.0163, 0.8922, 0.333], ["O", 0.3707, 0.0227, 0.817], ["Zn", 0.6647, 0.1025, 0.408], ["Y", 0.8352, 0.5145, 0.0962], ["O", 0.2109, 0.9186, 0.6429], ["Zn", 0.8355, 0.0131, 0.0479], ["Zn", 0.3815, 0.4407, 0.1788], ["Zn", 0.3701, 0.2914, 0.5882], ["Zn", 0.2197, 0.9575, 0.8], ["O", 0.0651, 0.4757, 0.536], ["O", 0.3658, 0.4037, 0.7183], ["O", 0.8312, 0.2316, 0.7183], ["Zn", 0.3242, 0.2294, 0.3501], ["Y", 0.0351, 0.7215, 0.7862], ["Zn", 0.7387, 0.4958, 0.5861], ["O", 0.7935, 0.4552, 0.7361], ["Y", 0.9687, 0.3917, 0.6718], ["Zn", 0.8512, 0.8427, 0.9004], ["N", 0.5371, 0.0916, 0.0459], ["Zn", 0.9483, 0.1063, 0.2567], ["O", 0.6529, 0.7834, 0.2114], ["N", 0.3515, 0.0689, 0.3078], ["N", 0.5817, 0.5314, 0.5968], ["Zn", 0.6094, 0.2132, 0.6955], ["O", 0.022, 0.5883, 0.0609], ["Zn", 0.0579, 0.1683, 0.4894], ["O", 0.6391, 0.8215, 0.6735], ["N", 0.7231, 0.8924, 0.9874], ["Zn", 0.5555, 0.2941, 0.448], ["O", 0.2733, 0.539, 0.9405], ["O", 0.4195, 0.3453, 0.0324], ["Zn", 0.803, 0.232, 0.5575], ["O", 0.1824, 0.2537, 0.4431], ["O", 0.113, 0.3633, 0.0544], ["O", 0.4558, 0.9551, 0.5004], ["N", 0.599, 0.0651, 0.7721], ["O", 0.2727, 0.346, 0.2411], ["Y", 0.2061, 0.4358, 0.4154], ["Zn", 0.5321, 0.4557, 0.7343], ["N", 0.2723, 0.8149, 0.4157], ["N", 0.4094, 0.3471, 0.4415], ["Zn", 0.3739, 0.9414, 0.9576], ["Y", 0.83, 0.7839, 0.6085], ["Y", 0.6333, 0.7353, 0.8507], ["Zn", 0.3407, 0.4003, 0.8902], ["Y", 0.2328, 0.2444, 0.0854], ["Y", 0.9334, 0.1008, 0.7763], ["Zn", 0.5987, 0.4561, 0.2468], ["O", 0.8484, 0.6909, 0.1811], ["O", 0.1506, 0.5651, 0.299], ["Zn", 0.0803, 0.4882, 0.1768], ["N", 0.4977, 0.5459, 0.1758], ["O", 0.2036, 0.6481, 0.7538], ["Y", 0.7452, 0.6894, 0.3468], ["O", 0.9128, 0.9604, 0.1698], ["O", 0.2984, 0.5531, 0.5334], ["Zn", 0.551, 0.6916, 0.5932], ["Y", 0.2756, 0.017, 0.4914], ["O", 0.1361, 0.3806, 0.755], ["N", 0.036, 0.7447, 0.5982], ["O", 0.9135, 0.3896, 0.9488], ["O", 0.0011, 0.8417, 0.9525], ["Y", 0.248, 0.7299, 0.5872], ["Y", 0.1928, 0.2047, 0.751], ["O", 0.4087, 0.7604, 0.6826], ["Y", 0.1211, 0.9805, 0.0353], ["Y", 0.6686, 0.2032, 0.1426], ["N", 0.8693, 0.9733, 0.6501], ["O", 0.0872, 0.0006, 0.4546], ["O", 0.8346, 0.2078, 0.2105], ["Zn", 0.9875, 0.6077, 0.5181], ["Zn", 0.0632, 0.8955, 0.569], ["O", 0.9889, 0.5512, 0.7966], ["Zn", 0.8768, 0.0011, 0.4884], ["O", 0.1, 0.0675, 0.8597], ["Y", 0.9984, 0.759, 0.1161], ["Y", 0.4585, 0.1813, 0.8992], ["N", 0.5721, 0.3261, 0.823], ["Zn", 0.43, 0.799, 0.418], ["Zn", 0.671, 0.0517, 0.918], ["Zn", 0.4519, 0.4954, 0.5132], ["O", 0.8489, 0.3809, 0.5156], ["Y", 0.5703, 0.9082, 0.1063], ["O", 0.9393, 0.4079, 0.2049], ["Y", 0.5599, 0.4818, 0.9913], ["Y", 0.9506, 0.2634, 0.07], ["O", 0.8262, 0.6232, 0.5002], ["Y", 0.7597, 0.3253, 0.8676], ["N", 0.8345, 0.7339, 0.7812], ["Y", 0.3452, 0.6906, 0.8657], ["O", 0.2351, 0.8509, 0.9212], ["O", 0.7445, 0.5148, 0.2771], ["N", 0.1322, 0.8494, 0.2128], ["O", 0.4384, 0.8476, 0.2334], ["Zn", 0.7363, 0.7332, 0.0739], ["Zn", 0.414, 0.0915, 0.1579], ["O", 0.5625, 0.716, 0.4216], ["Zn", 0.7691, 0.9276, 0.28], ["O", 0.2835, 0.2451, 0.9004], ["O", 0.0393, 0.1936, 0.6562], ["O", 0.9102, 0.1485, 0.4228], ["N", 0.7174, 0.6015, 0.9725], ["Zn", 0.1864, 0.7198, 0.3114], ["O", 0.0707, 0.1414, 0.1322], ["O", 0.2889, 0.0588, 0.056], ["N", 0.8588, 0.8613, 0.3922], ["Y", 0.097, 0.4805, 0.9191], ["O", 0.4831, 0.8226, 0.951], ["O", 0.5073, 0.5947, 0.8563], ["Y", 0.8196, 0.3602, 0.3357], ["Zn", 0.2362, 0.4943, 0.6844], ["Zn", 0.7197, 0.9941, 0.6958], ["O", 0.6368, 0.3119, 0.2999], ["Zn", 0.2797, 0.9066, 0.2616], ["Zn", 0.8276, 0.582, 0.8387], ["Zn", 0.5098, 0.6957, 0.2365], ["Zn", 0.4943, 0.9971, 0.3409], ["N", 0.8141, 0.1424, 0.9594], ["O", 0.6926, 0.3703, 0.06], ["N", 0.6471, 0.2017, 0.5326], ["N", 0.6448, 0.0307, 0.2669]]}, "run_times": ["r²SCAN and HSE06 on the channel's crystal in our DFT code (8 atoms): 296 s on 16 vCPUs (Intel Xeon).", "melt, quench and vibrations of the glass with PET-MAD, 6 runs (123 atoms): 1,977 to 2,168 s each on 4 vCPUs (AMD EPYC).", "r²SCAN relaxation of the glass in our DFT code, 6 runs (123 atoms): 264 to 747 s each on 16 vCPUs (AMD EPYC, Intel Xeon).", "levels of the glass in our DFT code, once with HSE06 and twice with dielectric-dependent PBE0, 6 runs (123 atoms): 520 to 1,004 s each on 16 vCPUs (AMD EPYC, Intel Xeon).", "melt and quench of the insulator on the channel with PET-MAD, 10 runs (303 atoms): 586 to 1,377 s each on 16 vCPUs (AMD EPYC, Intel Xeon).", "r²SCAN relaxation of the stack in our DFT code, 10 runs (303 atoms): 472 to 1,339 s each on 16 vCPUs (AMD EPYC, Intel Xeon)."]}